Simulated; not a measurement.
{"formula": "SrMg5Au2", "space_group": "Immm", "property": "electric field gradients and quadrupole couplings", "method": {"name": "r²SCAN", "program": "dft", "known_error": "These runs use's own PAW data, which differ from the ground state's."}, "notes": ["The gradients are for atoms at rest. Vzz is the tensor's principal value of largest size. A coupling is the size of eQVzz/h, for the isotope's tabulated quadrupole moment Q (Stone, IAEA, INDC(NDS)-0833, 2021). A site's number counts its element's sites in the structure's order.", "Spin–orbit coupling is left out, which can move the gradients at and beside Au. In our tests it moved some heavy elements' by next to nothing, and Bi's in Bi₂Se₃ by over half."], "caution": "Some of these results are doubtful; see the notes after them.", "values": {"sites": {"Sr": {"Vzz_1e21_V_per_m2": 6.41, "asymmetry": 0.14, "isotope": "87Sr", "quadrupole_coupling_size_MHz": 47.2, "highest_NQR_line_MHz": 7.86}, "Mg1": {"Vzz_1e21_V_per_m2": -2.1, "asymmetry": 0.18, "isotope": "25Mg", "quadrupole_coupling_size_MHz": 10.1, "highest_NQR_line_MHz": 3.02}, "Mg2": {"Vzz_1e21_V_per_m2": -1.03, "asymmetry": 0.94, "isotope": "25Mg", "quadrupole_coupling_size_MHz": 4.95, "highest_NQR_line_MHz": 1.32}, "Au": {"Vzz_1e21_V_per_m2": -6.33, "asymmetry": 0.23, "Vzz_axis": "along b", "isotope": "197Au", "quadrupole_coupling_size_MHz": 83.8, "highest_NQR_line_MHz": 42.2}}}, "structure": {"cell": {"a": 4.359, "b": 8.275, "c": 10.519}, "sites": [["Sr", "2a", 0, 0, 0], ["Mg", "2d", 0.5, 0, 0.5], ["Mg", "8l", 0, 0.1846, 0.3376], ["Au", "4j", 0.5, 0, 0.245]], "relaxed_in": "r²SCAN", "starting_structure": "a calculated one from the Alexandria database"}, "ground_state": {"method": "r²SCAN", "program": "dft", "energy_above_hull_meV_per_atom": 13, "magnetic_order": "none"}, "notes_on_the_results": {"notes": ["By Löwdin's projections in the DFT code, Au's d orbitals hold 9.81 electrons, and dxy + dx²−y² − (dxz + dyz)/2 − dz² is 0.00, with z along the axis of Vzz. These counts move charge from anions to cations, so they compare only between sites with like neighbours, and to about 0.03 electron. A positive imbalance makes Vzz more positive, but uneven p orbitals, which aren't counted, often outweigh it.", "The gradient at Au is less sure than the known error says. Those of linear gold(I) were 11 to 38% too small, and those of square-planar gold(III) up to 1.9 mm/s off, most of all where the measured one is near zero.", "At Sr, Mg1 and Mg2, a coarser mesh of k-points may change the gradient by up to a quarter, or by 0.04 × 10²¹ V/m² where it is small.", "Where the asymmetry is near 1, Vzz's sign and axis say little."]}, "run_times": {"this_property": ["r²SCAN single point with electric field gradients (8 atoms, 2,160 k-points): 70 s on 4 vCPUs (Intel Xeon).", "r²SCAN single point with electric field gradients on a coarser k-mesh as a check (8 atoms, 1,080 k-points): 84 s on 4 vCPUs (Intel Xeon).", "r²SCAN single point (8 atoms, 540 k-points): 26 s on 4 vCPUs (AMD EPYC).", "Together these used 12 vCPU-minutes."]}}